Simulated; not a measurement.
{"material": "P4mm BaTiO₃(110), distorted by relaxation, on Pm-3m FeCo(110)", "what": "A dielectric film's permittivity, and the inverse capacitance of its ideal interface, calculated in r²SCAN+rVV10", "check_against_measurements": "The interface capacitance from this method failed its check against measurements, so it is only an ideal, abrupt interface's and shouldn't be taken for a real device's. On six measured capacitors it did worse than guessing, being about 60 m²/F too low for two of amorphous Al₂O₃, for which sapphire stood in, and from 7 too low to 9 too high for the others. The permittivities were far better than guessing, but also missed the bars that were set beforehand: the static one through a few crystals with soft modes, and the electronic one narrowly.", "cell": {"method": "Both lattices are from r²SCAN+rVV10 in VASP, and the electrode is strained to fit the film. This is the pair's smallest fit, whose faces needn't be those that would grow. The learned potential PET-MAD, with D3's dispersion, relaxed 32 placings and chose the endings and how the two lie. The potential has no spin, so it held the electrode rigid, with stand-ins for any Fe or Co. r²SCAN+rVV10 in our DFT code then relaxed the stack to 0.01 eV/Å, within any symmetry that it nearly had, and with the electrode's last 3 Å held where that potential left it. In DFT the electrode started as a ferromagnet. It wasn't searched for unstable modes, and nothing tests whether the two would react.", "film": {"bulk_lattice_lengths_A": [3.976, 3.976, 4.038], "atoms": 40, "thickness_between_outer_atoms_A": 22.5, "plane_at_the_interface_before_relaxing": "1 O"}, "electrode": {"bulk_lattice_lengths_A": [2.828, 2.828, 2.828], "atoms": 20, "thickness_between_outer_atoms_A": 8.0, "plane_at_the_interface_before_relaxing": "2 Fe and 2 Co", "strain_in_the_plane": "+1.0% and −0.6%"}, "shortest_distance_across": "2.03 Å, from the electrode's Fe to the film's O"}, "warnings": ["Some of these results are doubtful; see the notes after them."], "with_frozen_ions": {"method": "r²SCAN+rVV10, with electrons and then holes drawn in by a charged sheet over the film. The ions are frozen.", "program": "our DFT code", "no_value": "The gate changed the filling of the film's own levels by more than our limit, which is 2% of the added carriers, with both electrons and holes. That says nothing of a real stack's leakage, since this functional's gaps are too narrow and the levels may belong to the film's cut faces."}, "bulk_crystal": {"method": "The dielectric response of the film's bulk crystal in r²SCAN+rVV10, along the film's normal, at 0 K and in a fixed cell", "program": "our DFT code", "known_error": "Against measurements, the electronic value was 5% too high on average (41 crystals). The static one was a median of 5% off (43), but up to 60% too high where a mode is soft, and over three times too high in rutile.", "why_null": "The crystal has an unstable mode at 0 K, and so no static permittivity.", "pressure_at_this_lattice_GPa": 0.0, "static_permittivity": null, "electronic_permittivity": 5.81}, "structure": {"about": "As relaxed above. The first 40 atoms are the film's.", "cell_in_the_plane_A": [[4.038, 0.0], [0.0, 5.623]], "symbols": "O Ba Ti O O O Ba Ti O O O Ba Ti O O O Ba Ti O O O Ba Ti O O O Ba Ti O O O Ba Ti O O O Ba Ti O O Fe Co Fe Co Fe Co Fe Co Fe Co Fe Co Fe Co Fe Co Fe Co Fe Co", "positions_A": "2.06 3.64 37.85; 4.10 2.27 36.83; 2.11 4.86 36.60; 4.06 -0.43 36.67; 2.05 1.01 35.37; 2.06 3.74 35.18; 0.08 5.06 33.85; 2.17 2.16 33.90; 4.03 2.28 33.90; 2.05 3.69 32.42; 2.06 0.86 32.51; 0.09 2.23 31.07; 2.16 -0.63 31.06; 4.04 -0.54 31.04; 2.05 0.88 29.63; 2.06 3.68 29.64; 0.08 -0.56 28.25; 2.14 2.22 28.27; 4.04 2.27 28.23; 2.06 3.69 26.80; 2.06 0.86 26.82; 0.06 2.26 25.44; 2.12 -0.56 25.48; 4.06 -0.54 25.41; 2.07 0.89 23.97; 2.07 3.68 23.97; 0.04 -0.54 22.63; 2.02 2.26 22.68; 4.13 2.28 22.58; 2.09 3.70 21.11; 2.10 0.87 21.13; 4.07 2.30 19.83; 2.01 -0.53 19.86; 4.16 5.11 19.74; 2.11 0.92 18.30; 2.13 3.80 18.21; 0.07 -0.48 16.97; 1.98 2.27 17.09; 0.14 2.36 17.01; 2.17 1.30 15.39; 2.56 5.56 6.00; 0.54 1.34 6.00; 0.54 5.56 8.00; 2.56 1.34 8.00; 2.56 5.56 10.00; 0.54 1.34 10.00; 0.54 5.58 12.01; 2.56 1.35 12.01; 2.55 5.49 14.01; 0.57 1.35 13.96; 2.56 2.75 6.00; 0.54 4.15 6.00; 0.54 2.75 8.00; 2.56 4.15 8.00; 2.56 2.75 10.00; 0.54 4.16 10.00; 0.54 2.73 12.00; 2.56 4.15 12.00; 2.56 2.81 14.05; 0.53 4.15 13.88"}, "notes_on_the_results": {"warnings": ["In the film's middle, bonds have changed by 0.08 Å rms and the spacing by +0.2%. So it is no longer quite the named crystal."]}, "run_times": ["structure search with the learned potential PET-MAD and D3 (60 atoms): 154 s on 16 vCPUs (AMD EPYC).", "r²SCAN+rVV10 relaxation of the stack in our DFT code (60 atoms): 956 s on 16 vCPUs (AMD EPYC).", "r²SCAN+rVV10 gating of the stack with frozen ions in our DFT code, 2 runs (60 atoms): 829 to 917 s each on 16 vCPUs (AMD EPYC).", "r²SCAN+rVV10 dielectric response of the bulk crystal in our DFT code (5 atoms): 34 s on 16 vCPUs (AMD EPYC)."]}